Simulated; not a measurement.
{"formula": "Rb2BePo2", "space_group": "Ibam", "property": "orbital make-up of the electronic states", "method": {"name": "r²SCAN+rVV10, with Löwdin's projections of the states", "program": "our DFT code", "known_error": "In our tests on 61 crystals, our DFT code and VASP agreed within 0.05 eV on a centre and 1 point on a share nine times in ten, but another choice of orbitals often changes a share by 10 to 60% of itself, and typically moves a centre by 0.1 eV, or by 0.3 for an early metal's d and 0.7 for a metal's p."}, "notes": ["Our DFT code projects the states on free atoms' orbitals, made orthogonal by Löwdin's method, and our own script averages over energy, so counts and shares are approximate.", "A shell's centre is the mean energy of the middle 80% of its filled states, over all its element's atoms, and its marks are the means around their 10% and 90% points. Its count includes its share of the bonds, so a formally empty shell has one too.", "Energies are from the valence-band top, and states are counted down to −17 eV. A shell may have gaps between its marks, so its centre is a mean and needn't be a level. Weight in a distant band can pull a mark far out, and the centre too.", "The shares of the highest filled and the lowest empty state are means over any states that are degenerate with them. Those within 0.3 eV can differ, since a flatter band nearby can outweigh that state.", "These states are calculated without spin–orbit coupling, which would split Po 6p and Rb 4p.", "The remaining notes are on the crystal's structure and ground state.", "Nearly all the compounds of Po from which the hull is built are copies of like elements' compounds, so a missing competing phase is likelier than usual.", "Without spin–orbit coupling, the gap in r²SCAN+rVV10 of a compound of Pb, Bi or Po can be far wider than the real one, as it is in PbTe and Bi₂Te₃.", "With spin–orbit coupling a gap in r²SCAN+rVV10 is usually too narrow, so it needn't be nearer the real one than the gap without."], "caution": "Some of these results are doubtful; see the notes after them.", "structure": {"cell": {"a": 7.546, "b": 14.586, "c": 6.908}, "sites": [["Rb", "8j", 0.1759, 0.3578, 0], ["Be", "4a", 0, 0, 0.25], ["Po", "8j", 0.1745, 0.0993, 0]], "relaxed_in": "r²SCAN+rVV10", "starting_structure": "a guess, made by putting other elements into another crystal's structure, with its cell estimated from like compounds, by learned potentials and a fit to DFT's volumes"}, "values": {"filled_shells": {"Rb 4p": {"electrons_per_atom": 6.0, "centre_eV": -11.26, "lower_mark_eV": -11.5, "upper_mark_eV": -11.1}, "Po 6p": {"electrons_per_atom": 4.7, "centre_eV": -1.33, "lower_mark_eV": -3.4, "upper_mark_eV": -0.2}}, "shares_within_0.3_eV_of_the_valence_band_top_percent": {"Po 6p": 95, "the rest": 5}, "shares_within_0.3_eV_of_the_conduction_band_bottom_percent": {"Po 6p": 6, "the rest": 94}, "shares_of_the_highest_filled_state_percent": {"Po 6p": 98, "the rest": 2}, "shares_of_the_lowest_empty_state_percent": {"the rest": 100}}, "ground_state": {"method": "r²SCAN+rVV10", "program": "our DFT code", "energy_above_hull_meV_per_atom": 0, "magnetic_order": "none"}, "notes_on_the_results": {"notes": ["The highest energy at which Rb 4p holds most of the states is −10.97 eV, and the next band begins 7.20 eV above that.", "The rest of the states lies in shells that aren't named, such as most elements' outer s, or in no orbital, as between the atoms. At the conduction-band bottom it is so large that the named shells are a poor description. Most metals' empty p shells aren't projected on, so their neighbours' counts and shares take in part of that weight."]}, "run_times": {"this_property": ["Our DFT code, r²SCAN+rVV10 single point with density of states (10 atoms, 4×4×4 k-mesh, 9×9×9 k-mesh for the density of states): 33 s on 16 vCPUs (AMD EPYC)."]}}